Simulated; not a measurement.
{"formula": "Ba2CuGa3Al4", "space_group": "P-4m2", "property": "pair of antisites", "of": {"defect": "Cu and Ga on each other's sites", "charge": 0}, "method": {"name": "r²SCAN supercell, relaxed in a fixed cell", "program": "dft", "known_error": "It wasn't checked against measurement; in our tests larger cells changed it by up to 0.52 eV, and may change it by more where the two atoms aren't neighbours or leave their sites."}, "notes": ["Two nearby atoms of unlike elements, from among Al, Ba, Cu and Ga, were exchanged in a supercell of 50 atoms that repeats every 10.0 Å, and all atoms were relaxed in the fixed cell.", "An element's sites are numbered in the order in which the structure lists them."], "values": {"energy_to_exchange_two_nearby_atoms_eV": -0.19}, "structure": {"cell": {"a": 4.468, "c": 11.08}, "sites": [["Ba", "2g", 0, 0.5, 0.2457], ["Cu", "1a", 0, 0, 0], ["Ga", "1b", 0.5, 0.5, 0], ["Ga", "2g", 0, 0.5, 0.6357], ["Al", "1c", 0.5, 0.5, 0.5], ["Al", "1d", 0, 0, 0.5], ["Al", "2g", 0, 0.5, 0.8824]], "relaxed_in": "r²SCAN", "starting_structure": "a calculated one from the Alexandria database"}, "ground_state": {"method": "r²SCAN", "program": "dft", "energy_above_hull_meV_per_atom": 61, "magnetic_order": "none"}, "notes_on_the_results": {"notes": ["The cheapest pair that stays exchanged is Cu–Ga2 (4.61 Å), whose exchange takes −0.19 eV. Since that is below zero, the crystal is lower with some atoms exchanged than in this order.", "The mean distance to the atoms that were nearest to each site goes from 2.59 to 2.69 Å with Ga on Cu's site (4 Al) and from 2.70 to 2.55 Å with Cu on Ga2's site (5 Al).", "A learned potential (PET-OMat) gave DFT its first guesses, and found no other low minimum by pushing the atoms around this pair, leaving aside any in which it goes back. Also relaxed: Cu–Ga1 (3.16 Å), 0.03 eV higher; Al3–Ga1 (2.59 Å), 0.16 eV higher; Al3–Cu (2.59 Å), 0.19 eV higher; Al2–Cu (5.54 Å), 0.20 eV higher; Al1–Cu (6.38 Å), 0.26 eV higher; Al3–Ga2 (2.73 Å), 0.32 eV higher; Al2–Ga1 (6.38 Å), 0.33 eV higher; Al1–Ga1 (5.54 Å), 0.33 eV higher; Al2–Ga2 (2.69 Å), 0.46 eV higher; Al1–Ga2 (2.69 Å), 0.46 eV higher; Ba–Cu (5.69 Å) from a pushed guess, 3.31 eV higher; Al1–Ba (5.73 Å) from a pushed guess, 3.50 eV higher; and 3 more. Part of that comparison is only on the relaxation's coarser k-points. Ba–Cu (3.52 Å), Al2–Ba (3.60 Å), Ba–Ga2 (3.42 Å) and Al1–Ba (3.60 Å) don't count, since on relaxing one of the two atoms goes back to its own site. Ba–Cu (5.69 Å), which is much dearer, fails a check, so its own energy is unsure. One Ga lies 6.2 Å away, about as far as the supercell reaches, yet its bond to one Al, which is 5.2 Å from the defect, goes from 2.73 to 3.10 Å. So the distortion may be that of the defect and its copies together, and a lone one's may differ. Further pairs were relaxed only with that potential, which puts Ba–Ga1 (3.52 Å), Al3–Ba (3.46 Å) and Ba–Ga2 (4.32 Å) higher, though it can misrank them."]}, "run_times": {"this_property": ["The learned potential PET-OMat, relaxations of a supercell with an antisite pair, 2 runs (50 atoms): 57 s (4 defect positions) and 71 s (17 defect positions) on 16 vCPUs (AMD EPYC).", "r²SCAN relaxation in a fixed cell, 22 runs (50 atoms, 18 k-points): from 50 s (4 steps) to 5.7 min (20 steps) on 16 vCPUs, summing to 45 min.", "r²SCAN single point, 46 runs (50 atoms): from 40 s (18 k-points, spin-polarised) to 7.2 min (144 k-points) on 16 vCPUs, summing to 97 min.", "r²SCAN single point, 2 runs (10 atoms): 31 s (90 k-points) and 3.5 min (720 k-points) on 4 vCPUs (Intel Xeon).", "Together these used 39 vCPU-hours.", "Its runs, timed or not, include those on the perfect crystal."]}}